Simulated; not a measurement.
{"formula": "Pt2FeAl", "space_group": "Pmmm", "property": "plasma frequency and Fermi velocity", "method": {"name": "r²SCAN", "program": "The DFT code and BoltzTraP2 26.3.1", "known_error": "In our tests on 28 metals, its plasma frequencies missed the measured ones by 13% in the median and were mostly too high, most of all in the magnets Fe and FeSn, at 1.7 and 2.6 times the measured."}, "notes": ["BoltzTraP2 interpolated the bands from 1140 irreducible k-points. The sums over the Fermi surface are at 300 K, without spin–orbit coupling. The plasma frequency is Drude's, unscreened. All electrons are taken to have one mean free path λ, which isn't calculated. Correlations that make electrons heavier are left out.", "These are the figures of the magnetic order that is given, and can change much with that order.", "The remaining notes are on the crystal's structure and ground state.", "r²SCAN puts the magnetic metals Cr, Fe and Co too low in energy beside many of their compounds, so one that has been made can seem unstable, most of all where that element is among its competing phases.", "r²SCAN can give a metal moments that are too large, or that the real one lacks, and can choose the wrong order."], "caution": "The crystal's structure or ground state is in some doubt; see the notes after the results.", "values": {"plasma_frequency_eV": 4.6, "rms_fermi_velocity_1e5_m_per_s": 4.97, "resistivity_times_mean_free_path_1e-16_ohm_m2": 13.3, "lowest_plasma_frequency_eV": 1.93, "highest_plasma_frequency_eV": 6.07, "resistivity_times_mean_free_path_along_best_axis_1e-16_ohm_m2": 9.19, "resistivity_times_mean_free_path_along_worst_axis_1e-16_ohm_m2": 62.0}, "structure": {"cell": {"a": 2.787, "b": 3.613, "c": 5.609}, "sites": [["Pt", "2q", 0, 0, 0.2498], ["Fe", "1f", 0.5, 0.5, 0], ["Al", "1h", 0.5, 0.5, 0.5]], "relaxed_in": "r²SCAN", "starting_structure": "a calculated one from the Alexandria database"}, "ground_state": {"method": "r²SCAN", "program": "dft", "energy_above_hull_meV_per_atom": 50, "magnetic_order": "antiferromagnetic", "kind_of_order_is_decided_in_this_method": false}, "notes_on_the_results": {"notes": ["The plasma frequency is 6.07 eV along b, 4.78 along a and 1.93 along c, with a root mean square of 4.60. On their own k-mesh, these sums have 0.46 states per eV and atom at the Fermi level.", "The resistivity times λ is 9.19 × 10⁻¹⁶ Ω m² along b, 10.0 along a and 62.0 along c, with a harmonic mean of 13.3.", "The remaining notes are on the crystal's structure and ground state.", "The magnetic order is undecided, since the lowest states are too close to rank with confidence."]}, "run_times": {"this_property": ["r²SCAN single point with band energies, 11 runs (16 atoms, 1,152 k-points, spin-polarised): from 30 s (bands at 90 k-points) to 3.1 min (bands at 285 k-points) on 16 vCPUs, summing to 13 min.", "BoltzTraP2, band interpolation and Boltzmann transport, 4 runs (16 atoms, 30 bands): from 12 s (90 irreducible k-points) to 21 s (1,140 irreducible k-points) on 4 vCPUs (Intel Xeon), summing to 59 s.", "Together these used 3.5 vCPU-hours."]}}